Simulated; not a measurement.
{"formula": "Cd4ZnS5", "space_group": "R3m", "property": "self-trapping of a carrier as a small polaron", "of": {"carrier": "hole"}, "method": {"name": "r²SCAN supercell at one k-point, searched from several distortions in PBEsol, with the carrier's self-interaction avoided by taking its energy from an orbital of the distorted, neutral cell and its forces from a run with a twentieth of it", "program": "VASP 6.6.1, with our DFT code for the permittivities", "known_error": "In 34 cases in oxides and halides, of which only three were free holes, it agreed with measurement on whether a carrier traps itself."}, "notes": ["Only a few of the crystal's bonds and sites were distorted, so a trap elsewhere isn't ruled out.", "The remaining notes are on the crystal's structure and ground state.", "The gap in r²SCAN is typically 20 to 30% too narrow, by our tests."], "values": {"trapping_energy_eV": 0.0}, "structure": {"cell": {"a": 4.078, "c": 50.371}, "sites": [["Cd", "3a", 0, 0, 0], ["Cd", "3a", 0, 0, 0.1963], ["Cd", "3a", 0, 0, 0.4019], ["Cd", "3a", 0, 0, 0.5981], ["Zn", "3a", 0, 0, 0.7988], ["S", "3a", 0, 0, 0.0503], ["S", "3a", 0, 0, 0.2465], ["S", "3a", 0, 0, 0.4524], ["S", "3a", 0, 0, 0.6484], ["S", "3a", 0, 0, 0.8449]], "relaxed_in": "r²SCAN", "starting_structure": "a calculated one from the Alexandria database"}, "ground_state": {"method": "r²SCAN", "program": "our DFT code", "energy_above_hull_meV_per_atom": 24, "magnetic_order": "none"}, "notes_on_the_results": {"notes": ["The supercell has 70 atoms, and its images lie 10.8 Å apart. In that cell, at one mean-value k-point, away from Γ, VASP relaxed five starting distortions with PBEsol, in which none bound the hole, and then the likeliest of them with r²SCAN. In r²SCAN, at that k-point, the undistorted cell's highest filled orbital is 79% on S and 20% on Cd, counting only what lies within spheres about the atoms.", "No self-trapped hole was found. From the likeliest starting structure it spread too far to count as localised in both functionals, even when the forces that it exerts on the atoms were artificially increased. So the trapping energy is given as 0. A large polaron, wider than the cell, isn't ruled out.", "A starting distortion around a single atom was calculated for S, and for no other element. A lower state may have been missed, since the starting structures covered three of the five sites of S. The valence-band top is mixed with Cd's 4d levels, which r²SCAN puts too high. That favours a free hole, so a hole that would trap itself may have been missed."]}, "run_times": {"this_property": ["Our DFT code, r²SCAN single point (10 atoms, 49 k-points): 5 s on 4 vCPUs (AMD EPYC 9R45).", "Our DFT code, r²SCAN DFPT Γ-point phonons, permittivity and Born charges with their ground state (10 atoms, 100 k-points, further k-points of its own for the field's response): 55 s on 16 vCPUs (AMD EPYC).", "pydefect, finite-size charge corrections, 4 runs: 3 to 4 s each on 4 vCPUs, summing to 13 s."]}}